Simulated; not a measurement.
{"formula": "Ag2Zn3Ga", "space_group": "P-1", "property": "electric field gradients and quadrupole couplings", "method": {"name": "r²SCAN", "program": "dft", "known_error": "In our tests on 74 crystals, 83 quadrupole couplings of various elements lay typically 10% from the measured ones, and within 25% four times in five, though small ones can be far off."}, "notes": ["The gradients are for atoms at rest. Vzz is the tensor's principal value of largest size. A coupling is the size of eQVzz/h, for the isotope's tabulated quadrupole moment Q (Stone, IAEA, INDC(NDS)-0833, 2021). A site's number counts its element's sites in the structure's order."], "caution": "Some of these results are doubtful; see the notes after them.", "values": {"sites": {"Ag1": {"Vzz_1e21_V_per_m2": -1.84, "asymmetry": 0.37}, "Ag2": {"Vzz_1e21_V_per_m2": 1.22, "asymmetry": 0.73}, "Zn1": {"Vzz_1e21_V_per_m2": -1.63, "asymmetry": 0.98, "isotope": "67Zn", "quadrupole_coupling_size_MHz": 4.8, "highest_NQR_line_MHz": 1.27}, "Zn2": {"Vzz_1e21_V_per_m2": 1.18, "asymmetry": 0.95, "isotope": "67Zn", "quadrupole_coupling_size_MHz": 3.47, "highest_NQR_line_MHz": 0.926}, "Zn3": {"Vzz_1e21_V_per_m2": -1.2, "asymmetry": 0.69, "isotope": "67Zn", "quadrupole_coupling_size_MHz": 3.53, "highest_NQR_line_MHz": 0.984}, "Ga": {"Vzz_1e21_V_per_m2": -1.94, "asymmetry": 0.19, "Vzz_axis": "at 41° to its shortest bond (to Zn)", "isotope": "69Ga", "quadrupole_coupling_size_MHz": 8.02, "highest_NQR_line_MHz": 4.03}}}, "structure": {"cell": {"a": 5.247, "b": 5.28, "c": 7.532, "alpha": 96.43, "beta": 95.41, "gamma": 114.67}, "sites": [["Ag", "2i", 0.0217, 0.2683, 0.0592], ["Ag", "2i", 0.1682, 0.9066, 0.6086], ["Zn", "2i", 0.3161, 0.0666, 0.2738], ["Zn", "2i", 0.3496, 0.5926, 0.3856], ["Zn", "2i", 0.4877, 0.2317, 0.9453], ["Ga", "2i", 0.185, 0.4301, 0.7223]], "relaxed_in": "r²SCAN", "starting_structure": "a calculated one from the Alexandria database"}, "ground_state": {"method": "r²SCAN", "program": "dft", "energy_above_hull_meV_per_atom": 43, "magnetic_order": "none"}, "notes_on_the_results": {"notes": ["By Löwdin's projections, Ga's p orbital along the axis of Vzz holds 1.08 electrons, and the two across it 1.08 each on average. These counts move charge from anions to cations, so they compare only between sites with like neighbours, and to about 0.03 electron. In our tests an imbalance of under 0.2 electron followed the gradient poorly.", "At Ag1, Ag2, Zn1, Zn2 and Zn3, a coarser mesh of k-points may change the gradient by up to a quarter, or by 0.04 × 10²¹ V/m² where it is small.", "Where the asymmetry is near 1, Vzz's sign and axis say little."]}, "run_times": {"this_property": ["r²SCAN single point with electric field gradients, 2 runs (12 atoms): 23 s (540 k-points) and 51 s (1,152 k-points) on 16 vCPUs (AMD EPYC).", "r²SCAN single point (12 atoms, 540 k-points): 28 s on 16 vCPUs (AMD EPYC).", "Together these used 27 vCPU-minutes."]}}